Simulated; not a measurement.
{"step": "Si–H + H in a bond of the channel → bare Si + H₂, in a cell of charge −1", "site": "a dangling bond on Si, backed by two Si and one O", "place": "0.7 Å into the Si from interface 1, the upper (001) face of Si under HfSiO₄", "stack": "HfSiO₄ on Si(001)", "series": ["H that takes the H off one passivated site (at H108, a dangling bond on Si, backed by two Si and one O) in a stack of HfSiO₄ on Si(001), by that H", "the step X–H + H in a bond of the channel → bare X + H₂, in a cell of charge −1 (X is the site's own atom), at the dangling bonds in a stack of HfSiO₄ on Si(001)"], "model": "The clean cell has 234 atoms and is 10.9 × 10.9 Å in the plane. It repeats 17 Å of Si and 16 Å of amorphous HfSiO₄, with no vacuum. The cell is a periodic stack of 17 Å of Si(001), at its own r²SCAN lattice in the plane, and 16 Å of amorphous HfSiO₄, of about 5.5 g/cm³. The channel's two faces have 24 Si–O and 4 Si–H bonds, and 2 Si–Si between their own atoms. The film has just enough oxygen to close every shell. The learned potentials NEP89 and PET-MAD melted the film and cooled it over about 160 ps, with restraints that kept the faces' chosen bonds, the layers and a small dipole, and kept it from crystallising. It was chosen from several such quenches for a clean gap and a weak field in the channel, in r²SCAN. r²SCAN made and undid 24 defects in it, to let it settle, and relaxed its atoms and its period. A real interface has many local structures, and this is only one model.", "method": "Plane-wave PAW DFT in our DFT code, with waves that fade out about a cutoff of 510 eV and end at 561, the one k-point (¼, ¼, ¼) and 0.01 eV of Gaussian smearing. A model of springs sketched routes for this step, with its possible partners and the sides from which they meet. A learned potential followed those, and proposed 4 routes. The meta-GGA r²SCAN took a single point at each one's top, and relaxed the ends of the lowest 3, with all atoms free in a fixed lattice. It ran a climbing-image nudged elastic band of five inner images on 1 of them. The screened hybrid HSE06 then relaxed that route's ends and band again. The values in the double range-separated hybrid HISS are single points on HSE06's structures. A charge's periodic images are removed by this study's own solution of Komsa and Pasquarello's model for layered dielectrics. A band edge is the bulk's in the same functional, lined up by the potential in its layer. Every functional's start, top and end were solved with a search for lower electronic states. This is one step at one site of one model, and another mechanism can be lower. The energies have no vibrations, tunnelling or temperature.", "known_errors": "Against 10 measured activation energies of H₂'s reaction with dangling bonds and of the H's loss, with zero-point terms, HSE06 was 0.35 eV off on average (16% of their size). That missed our marks, but beat predicting no change between like cases. The others' mean misses were: HISS 0.36 eV (17%), r²SCAN 0.39 eV (18%). At the Si and Ge of a channel, its barriers counted from H₂ in the gas were on average 0.33 eV too low (21%), and its energies to free an H atom 0.48 eV too high (18%). Some of the measured barriers count from H₂ dissolved in the oxide, which could move that first error by 0.1 eV (6%) either way. Those are all in Si, SiGe, SiC or SiO₂, and no other material's, passivant's or step's energy was checked. In 162 cases drawn at random, a wider search from another seed found a top over 0.1 eV lower in r²SCAN for 11, by up to 1.05 eV (65% of its barrier). In 124 cases, VASP's r²SCAN barrier on the same structures differed by 0.01 eV on average (0.9%). A site alone was relaxed once from the clean stack's structure, with no search for lower forms. ", "notes": ["In HSE06 and r²SCAN H236 starts on Si104 alone, and not midway in a bond.", "In r²SCAN the end's H₂ is stretched, so it is bound to the site and not free.", "In r²SCAN another route's start, with the reactants placed otherwise, lies 0.36 eV under this one's, so the barrier from there is that much higher."], "conventions": "The reaction energy is the end's less the start's. Each is this route's own local minimum, with the reactants or the products side by side, and their lowest form can lie well under it. Atoms keep their numbers in the clean stack, but for added ones and the site's own H, which follow those, and z runs across the layers. Each near atom is given in one periodic image, so a bond may cross the cell's edge. An IAO charge is an atom's charge in our DFT code's intrinsic atomic orbitals. This thin cell's gap is wider than the bulk's, so it can hold a carrier on atoms that it would leave in a thick layer.", "bonds_in_HSE06": {"broken": ["Si97–H235", "Si104–H236"], "formed": ["Hf178–H236", "H235–H236"]}, "barrier_eV": {"HSE06": 0.92, "HISS": 1.11, "r²SCAN": 0.82}, "reverse_barrier_eV": {"HSE06": 0.2, "HISS": 0.34, "r²SCAN": 0.14}, "reaction_energy_eV": {"HSE06": 0.72, "HISS": 0.77, "r²SCAN": 0.68}, "eV over the neutral dangling bond alone, H₂ in the gas and an electron at the conduction edge of Si": {"start": {"HSE06": -0.42, "HISS": -0.45, "r²SCAN": -0.34}, "top": {"HSE06": 0.5, "HISS": 0.66, "r²SCAN": 0.49}, "end": {"HSE06": 0.3, "HISS": 0.32, "r²SCAN": 0.35}}, "agreement_of_the_functionals": {"spread_of_the_barrier": "0.29 eV, or 32% of HSE06's barrier", "all_give_the_reaction_energy_one_sign": true}, "paths": {"HSE06": {"distance_along_it_angstrom": [0.0, 1.07, 1.68, 2.3, 3.02, 3.56, 4.16], "uncorrected_energy_eV": [0.0, 0.93, 0.83, 0.84, 0.82, 0.77, 0.73], "lengths_angstrom": {"Si95–H236": [2.82, 2.83, 2.74, 3.08, 3.6, 3.98, 4.38], "Si97–H235": [1.48, 1.87, 2.12, 2.16, 2.23, 2.31, 2.37], "Si104–H236": [1.52, 1.87, 2.12, 2.23, 2.46, 2.7, 3.05], "Hf178–H236": [3.84, 3.86, 3.91, 3.56, 3.02, 2.65, 2.35], "H235–H236": [2.06, 0.95, 0.79, 0.78, 0.77, 0.77, 0.77]}}, "r²SCAN": {"distance_along_it_angstrom": [0.0, 0.55, 1.17, 1.69, 2.52, 3.18, 3.96], "uncorrected_energy_eV": [0.0, 0.2, 0.83, 0.79, 0.81, 0.76, 0.69], "lengths_angstrom": {"Si95–H236": [2.83, 2.8, 2.83, 2.88, 3.39, 3.87, 4.39], "Si97–H235": [1.48, 1.52, 1.89, 2.08, 2.18, 2.27, 2.34], "Si104–H236": [1.52, 1.53, 1.89, 2.1, 2.34, 2.64, 3.06], "Hf178–H236": [3.83, 3.87, 3.86, 3.75, 3.22, 2.74, 2.32], "H235–H236": [2.05, 1.64, 0.93, 0.8, 0.78, 0.77, 0.78]}}}, "hydrogen's_vibrations_in_r²SCAN": {"moving_atoms_with_all_others_held": ["H235", "H236"], "harmonic_modes_per_cm": {"start": [598, 632, 778, 965, 1951, 2210], "top": [453, 639, 777, 1005, 1125, 1529], "end": [351, 470, 622, 665, 920, 3684]}, "note": "The top's unstable mode needs atoms that are held here, so it isn't among these, and the top's zero-point term keeps a mode too many.", "zero_point_energy_to_add_eV": {"barrier": {"H": -0.1, "D": -0.07}, "reverse_barrier": {"H": -0.073, "D": -0.052}, "reaction_energy": {"H": -0.026, "D": -0.018}}}, "rates": {"about": "Estimates as (kT/h) exp(−barrier/kT), with any zero-point term above, and with no entropy or tunnelling. They are for atoms that already lie as at that end, so the supply of a reactant isn't in them. A barrier under 0.15 eV has none, nor has a path with no top between its ends, or an end that is held or that lies over a dip. The isotope ratio is from the harmonic partition functions of the modes above. An error of 0.1 eV is a factor of 18 at 125 °C, and of 6 at 400 °C.", "forward at 125 °C": {"log10_per_second": {"HSE06": 2.5, "HISS": 0.1, "r²SCAN": 3.8}, "spread_in_decades": 3.7, "rate_over_that_with_D_for_every_moving_H": 2.2}, "forward at 400 °C": {"log10_per_second": {"HSE06": 7.0, "HISS": 5.6, "r²SCAN": 7.8}, "spread_in_decades": 2.2, "rate_over_that_with_D_for_every_moving_H": 1.4}, "reverse at 125 °C": {"log10_per_second": {"HISS": 9.5}, "rate_over_that_with_D_for_every_moving_H": 2.2}, "reverse at 400 °C": {"log10_per_second": {"HISS": 11.1}, "rate_over_that_with_D_for_every_moving_H": 1.6}}, "electrons_in_HSE06": {"gap of Si, eV": 1.13, "start": {"iao_charges": {"H235": -0.1, "H236": -0.2, "Si97": 0.64, "Si95": -0.12, "Si104": 0.54}, "localised orbitals over the valence edge of Si": [{"eV": 0.2, "spin": "both", "filling": 1.0, "largest_shares": {"Si103": 0.18, "Si95": 0.11, "Si104": 0.09, "H236": 0.09}}]}, "top": {"iao_charges": {"H235": 0.01, "H236": -0.15, "Si97": 0.34, "Si95": -0.1, "Si104": 0.56}, "localised orbitals over the valence edge of Si": [{"eV": 0.56, "spin": "both", "filling": 1.0, "largest_shares": {"Si97": 0.21, "H236": 0.12, "H235": 0.09, "Si91": 0.05}}]}, "end": {"iao_charges": {"H235": 0.05, "H236": -0.05, "Si97": 0.13, "Si95": -0.12, "Si104": 0.6}, "localised orbitals over the valence edge of Si": [{"eV": 0.55, "spin": "both", "filling": 1.0, "largest_shares": {"Si97": 0.37, "Si91": 0.09, "Si94": 0.08, "H235": 0.08}}]}}, "ends_in_HSE06": {"start": [{"atom": "H235", "bonds_angstrom": {"Si97": 1.477}}, {"atom": "H236", "bonds_angstrom": {"Si104": 1.519}}, {"atom": "Si97", "bonds_angstrom": {"H235": 1.477, "O107": 1.673, "Si94": 2.321, "Si91": 2.325}, "bond_angles_degrees": [107.2, 108.2, 108.5, 108.7, 109.7, 114.4]}, {"atom": "Si95", "bonds_angstrom": {"Si87": 2.37, "Si101": 2.375, "Si86": 2.397, "Si104": 2.437}, "bond_angles_degrees": [102.2, 103.5, 106.3, 110.0, 113.1, 119.7]}, {"atom": "Si104", "bonds_angstrom": {"H236": 1.519, "O115": 1.698, "Si96": 2.395, "Si95": 2.437, "Si103": 2.572}}], "end": [{"atom": "H235", "bonds_angstrom": {"H236": 0.775}}, {"atom": "H236", "bonds_angstrom": {"H235": 0.775, "Hf178": 2.351}, "bond_angles_degrees": [96.2]}, {"atom": "Si97", "bonds_angstrom": {"O107": 1.763, "Si94": 2.36, "Si91": 2.374}, "bond_angles_degrees": [101.3, 101.5, 104.2]}, {"atom": "Si95", "bonds_angstrom": {"Si101": 2.378, "Si87": 2.402, "Si86": 2.412, "Si104": 2.422}, "bond_angles_degrees": [94.8, 101.9, 103.4, 111.0, 115.5, 124.7]}, {"atom": "Si104", "bonds_angstrom": {"O115": 1.643, "Si103": 2.383, "Si96": 2.404, "Si95": 2.422}, "bond_angles_degrees": [101.4, 102.0, 106.0, 106.9, 116.8, 122.5]}]}, "near_atoms_in_HSE06_angstrom": {"start": {"H236": [-0.18, -0.17, 0.15], "H235": [1.22, 1.32, 0.37], "Si104": [-1.19, -1.24, -0.23], "O115": [-1.28, -1.77, 1.38], "Si97": [1.97, 2.05, -0.67], "O170": [1.1, -0.54, 2.55], "Si95": [-2.29, 0.42, -1.63], "Si96": [0.26, -2.2, -1.87], "Hf134": [-0.55, -1.83, 3.16], "Si86": [-0.97, 1.83, -3.06], "Si83": [1.78, -0.88, -3.11], "Si91": [3.24, 0.51, -1.87], "O110": [2.36, -2.86, 0.4], "Si94": [0.5, 3.29, -1.97], "Si138": [1.85, 0.76, 3.24], "O223": [1.75, 2.26, 2.59], "Hf178": [2.67, -1.91, 2.03], "O113": [-0.58, 3.92, 0.86], "Si99": [1.57, -3.72, -0.73], "Si101": [-3.89, 1.73, -0.46], "O107": [3.0, 3.13, 0.08], "Si103": [-3.03, -3.02, -0.51], "O112": [-3.44, 2.62, 0.85], "O111": [4.18, -0.87, 1.01], "Hf214": [0.03, 3.54, 2.7], "O192": [3.36, 0.15, 3.04], "Si87": [-3.65, -0.79, -3.15], "O105": [-4.96, 0.59, 0.26], "H114": [-3.57, -3.5, 0.79], "Si98": [4.11, 4.3, -0.39]}, "top, those over 0.1 Å from the start": {"H236": [0.0, 0.0, 0.0], "H235": [0.65, 0.68, 0.11], "Si104": [-1.28, -1.33, -0.32], "O115": [-1.21, -1.6, 1.32], "Si97": [1.9, 1.95, -0.46], "Si94": [0.58, 3.24, -1.9], "O107": [3.0, 3.11, 0.2]}, "end, those over 0.1 Å from the start": {"H236": [1.53, -1.08, 0.08], "H235": [1.56, -0.33, 0.28], "Si104": [-1.45, -1.54, -0.37], "O115": [-1.16, -1.53, 1.24], "Si97": [1.91, 1.93, -0.33], "Si96": [0.34, -2.26, -1.8], "Si86": [-0.89, 1.81, -2.99], "Si91": [3.23, 0.61, -1.79], "O110": [2.51, -3.1, 0.48], "Si94": [0.64, 3.2, -1.87], "Si99": [1.63, -3.83, -0.66], "O107": [3.03, 3.15, 0.29], "Si103": [-3.15, -3.2, -0.56]}}, "run_times": ["r²SCAN relaxation in our DFT code (234 atoms): 97 s on 16 vCPUs (AMD EPYC).", "r²SCAN single point with a search for lower states in our DFT code, 2 runs (233 to 234 atoms): 191 to 392 s each on 16 vCPUs (AMD EPYC, Intel Xeon).", "sketches of the reaction's routes from a model of springs: 3 s on 2 vCPUs (Intel Xeon).", "searches for saddles and their ends with a learned potential, and not DFT (235 atoms): 55 s on one shared H100.", "r²SCAN single point in our DFT code, 4 runs (235 atoms): 48 to 99 s each on 16 vCPUs (AMD EPYC, Intel Xeon).", "r²SCAN relaxation of a reaction's end in our DFT code, 7 runs (233 to 235 atoms): 83 to 194 s each on 16 vCPUs (AMD EPYC, AMD EPYC 9755, Intel Xeon).", "r²SCAN elastic band in our DFT code (235 atoms): 42 s on one H100.", "r²SCAN single point with a search for lower states in our DFT code, 3 runs (235 atoms): 15 to 23 s each on one H100.", "HSE06 relaxation in our DFT code (234 atoms): 419 s on 16 vCPUs (AMD EPYC).", "HSE06 single point with a search for lower states in our DFT code (234 atoms): 46 s on one H200.", "HSE06 relaxation of a reaction's end in our DFT code, 2 runs (235 atoms): 16 to 17 s each on one H100.", "HSE06 elastic band in our DFT code (235 atoms): 101 s on one H100.", "HSE06 single point with a search for lower states in our DFT code, 3 runs (235 atoms): 49 to 50 s each on one H100.", "HSE06 relaxation of a reaction's end in our DFT code (233 atoms): 2,540 s on 16 vCPUs (Intel Xeon Platinum 8488C).", "HSE06 single point with a search for lower states in our DFT code (233 atoms): 1,477 s on 32 vCPUs (AMD EPYC 9755).", "HISS single point with a search for lower states in our DFT code, 4 runs (234 to 235 atoms): 66 to 94 s each on one H100.", "HISS single point with a search for lower states in our DFT code (233 atoms): 1,859 s on 32 vCPUs (AMD EPYC 9755).", "r²SCAN displacements of hydrogen in our DFT code, 3 runs (235 atoms): 596 to 620 s each on 16 vCPUs (AMD EPYC 9755)."]}